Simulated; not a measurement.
{"formula": "Cr4SnSe8", "space_group": "F-43m", "property": "magnetic ground state among collinear orders", "method": {"name": "r²SCAN", "program": "dft", "known_error": "On metals of V to Ni other than oxides and halides in our tests, it told rightly whether a magnet has a net moment or is an antiferromagnet in 82 of 96, made strong magnets' net moments 14% too large on average, and gave moments to 13 of 22 that have no magnetic order. Its competing phases and elements may have used one too. Put on one zero, their energies agreed within 0.13 meV per atom in nine of ten, but about one magnetic run in fifty ended in another state."}, "notes": ["The moments are spins alone, and a site's is that within a sphere whose radius is about 0.4 of its atom's shortest bond.", "A label such as Se1 counts that element's sites, in the structure's order.", "The values with spin–orbit coupling rest on a further run, with no atom moved and the spins started along c. All the others leave it out.", "The polarisation is averaged over about 0.1 eV.", "Moments that are too large can reverse the polarisation's sign, as they do in iron.", "In our tests r²SCAN made most magnetic metals' net moments too large, a few by over half. A weak moment can be several times too large, and even a large one may not be real.", "Without a U, r²SCAN can turn an insulating sulfide or selenide with moments into a metal, as r²SCAN did GaV₄S₈ in our tests, though most such metals had no gap in HSE06 either."], "caution": "Some of these results are doubtful; see the notes after them.", "values": {"magnetic_order": "ferromagnetic", "kind_of_order_is_decided_in_this_method": false, "net_moment_μB_per_formula_unit": 11.93, "magnetisation_T": 0.46, "site_moments_μB": {"Cr": 2.92, "Sn": 0.04, "Se1": -0.05, "Se2": -0.16}, "spin_polarisation_at_fermi_level_percent": 97, "with_spin_orbit": {"sizes_of_spin_moments_μB": {"Cr": 2.92, "Se": {"from": 0.05, "to": 0.16}}, "net_spin_moment_μB_per_formula_unit": 11.95}, "without_it_on_the_same_k_points": {"sizes_of_spin_moments_μB": {"Cr": 2.93, "Se": {"from": 0.05, "to": 0.16}}, "net_spin_moment_μB_per_formula_unit": 11.97}, "list_of_orders": [{"order": "parallel spins", "energy_meV_per_magnetic_atom": 0}, {"order": "spins opposed in none of the Cr–Cr pairs at 3.51 Å and 2/3 at 4.03 Å", "energy_meV_per_magnetic_atom": 2.7}, {"order": "spins opposed in half of the Cr–Cr pairs at 3.51 Å and none at 4.03 Å", "energy_meV_per_magnetic_atom": 28}, {"order": "spins opposed in 2/3 of the Cr–Cr pairs at 3.51 Å and none at 4.03 Å", "energy_meV_per_magnetic_atom": 37}]}, "structure": {"cell": {"a": 10.675}, "sites": [["Cr", "16e", 0.3836, 0.3836, 0.3836], ["Sn", "4a", 0, 0, 0], ["Se", "16e", 0.1392, 0.1392, 0.1392], ["Se", "16e", 0.6156, 0.6156, 0.6156]], "relaxed_in": "r²SCAN", "starting_structure": "a calculated one, made by putting other elements into a structure from the Materials Project or the Crystallography Open Database and relaxing it with the learned potential PET-OMat"}, "ground_state": {"method": "r²SCAN", "program": "dft", "energy_above_hull_meV_per_atom": 5}, "notes_on_the_results": {"notes": ["By their coarse meshes of k-points, the list's energies can be several meV off.", "One spin's valence bands overlap the other's conduction bands, or nearly do, so the crystal isn't a half-metal. For that and for its polarisation, the Fermi level is found with no smearing, since smearing would put it beyond both of those edges.", "The magnetic order is undecided, since the lowest states are too close to rank with confidence. One of them has opposed spins and no net moment, and the values are for another.", "This is the lowest state found from eight collinear starts. The list's distances and energies, per Cr, are from rougher runs with fewer k-points, on the structure relaxed from parallel spins. With the full k-points, and relaxed only where that promised a gain, the best other state lies 2.7 meV per Cr higher. The list leaves out further states, from +44 up.", "The majority spin has a gap of 0.25 eV, with the Fermi level within 0.05 eV of its lower edge."]}}